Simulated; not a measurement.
{"formula": "Hf3Pd2Zn", "space_group": "P4mm", "property": "magnetic ground state among collinear orders", "method": {"name": "r²SCAN", "program": "dft", "known_error": "On metals with no moment on V to Ni or in an f shell in our tests, it told rightly whether a magnet has a net moment or is an antiferromagnet in 4 of 7, gave moments to 7 of 18 that have no magnetic order, and made weak magnets' moments several times too large. Its competing phases and elements may have used any of our builds. Put on one zero, their energies agreed within 0.13 meV per atom in nine of ten, but about one magnetic run in fifty ended in another state."}, "notes": ["The moments are spins alone, and a site's is that within a sphere whose radius is about 0.4 of its atom's shortest bond.", "A label such as Hf1 counts that element's sites, in the structure's order.", "The values with spin–orbit coupling rest on a further run, with no atom moved and the spins started along c. All the others leave it out.", "r²SCAN can give a metal moments that are too large, or that the real one lacks, and can choose the wrong order."], "caution": "Some of these results are doubtful; see the notes after them.", "structure": {"cell": {"a": 3.275, "c": 10.049}, "sites": [["Hf", "1a", 0, 0, 0], ["Hf", "1a", 0, 0, 0.3414], ["Hf", "1b", 0.5, 0.5, 0.5408], ["Pd", "1a", 0, 0, 0.7038], ["Pd", "1b", 0.5, 0.5, 0.167], ["Zn", "1b", 0.5, 0.5, 0.8364]], "relaxed_in": "r²SCAN", "starting_structure": "a calculated one from the Open Quantum Materials Database"}, "values": {"magnetic_order": "ferromagnetic", "kind_of_order_is_decided_in_this_method": false, "net_moment_μB_per_formula_unit": 0.56, "magnetisation_T": 0.061, "site_moments_μB": {"Hf1": 0.25, "Pd2": 0.06}, "spin_polarisation_at_fermi_level_percent": -11, "with_spin_orbit": {"sizes_of_spin_moments_μB": {"Hf": {"from": 0.0, "to": 0.23}}, "net_spin_moment_μB_per_formula_unit": 0.51}, "without_it_on_the_same_k_points": {"sizes_of_spin_moments_μB": {"Hf": {"from": 0.0, "to": 0.23}}, "net_spin_moment_μB_per_formula_unit": 0.51}, "list_of_orders": [{"order": "parallel spins", "energy_meV_per_magnetic_atom": 0}, {"order": "spins opposed in all of the Hf1–Hf1 pairs at 10.05 Å", "energy_meV_per_magnetic_atom": 1.2}, {"order": "no moments", "energy_meV_per_magnetic_atom": 27}]}, "ground_state": {"method": "r²SCAN", "program": "dft", "energy_above_hull_meV_per_atom": 43}, "notes_on_the_results": {"notes": ["By their coarse meshes of k-points, the list's energies can be several meV off.", "The polarisation is averaged over about 0.1 eV, and is negative since it favours the minority spin.", "The magnetic order is undecided, since the lowest states are too close to rank with confidence. One of them has opposed spins and no net moment, and the values are for another.", "This is the lowest state found from eight collinear starts. The list's distances and energies, per magnetic atom, are from rougher runs with fewer k-points, on the structure relaxed from parallel spins. With the full k-points, and relaxed only where that promised a gain, the best other state lies 0.9 meV per magnetic atom higher. The atoms that count as magnetic here are 1/3 of the Hf."]}}